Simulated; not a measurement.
{"formula": "Mo2AlB2", "space_group": "P4/mbm", "property": "Bader charges", "method": {"name": "r²SCAN, with Bader's analysis of the density", "program": "our DFT code", "known_error": "In our tests on over 100 crystals, our DFT code's and VASP's mean charges of an element differed by 0.01 e in the median, and by about 0.3 e at most, in perchlorates, where our DFT code's match a calculation with all the electrons."}, "notes": ["A Bader charge is not an oxidation state: in a salt it's usually smaller, and in an alloy it also counts how the atoms share the space.", "Our own script averages the atoms' charges, and gives any maximum of the density on a bond between two like atoms of a non-metal or metalloid to those atoms.", "Electrons between the atoms, as in an electride, count as an atom's unless the density has a maximum there."], "structure": {"cell": {"a": 5.852, "c": 3.159}, "sites": [["Mo", "4g", 0.1744, 0.6744, 0], ["Al", "2b", 0, 0, 0.5], ["B", "4h", 0.3883, 0.8883, 0.5]], "relaxed_in": "r²SCAN", "starting_structure": "a calculated one from the Alexandria database"}, "values": {"mean_charges_e": {"Mo": 0.22, "Al": 2.13, "B": -1.29}, "mean_basin_volumes_Å3": {"Mo": 14.5, "Al": 4.6, "B": 10.3}}, "ground_state": {"method": "r²SCAN", "program": "our DFT code", "energy_above_hull_meV_per_atom": 0, "magnetic_order": "none"}, "run_times": {"this_property": ["Our DFT code, r²SCAN single point with Bader charges (10 atoms, 784 k-points): 32 s on 4 vCPUs (AMD EPYC)."]}}